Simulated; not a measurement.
{"formula": "VP3O9", "space_group": "Cc", "property": "magnetic ground state among collinear orders", "method": {"name": "r²SCAN+U (U = 1 eV on V)", "program": "dft", "known_error": "On oxides and halides with a U in our tests, it told rightly whether a magnet has a net moment or is an antiferromagnet in 158 of 184, missed measured ordered moments by 0.3 μB on average, and gave an order to 10 of 11 that really have none. Its competing phases and elements may have used one too. Put on one zero, their energies agreed within 0.13 meV per atom in nine of ten, but about one magnetic run in fifty ended in another state."}, "notes": ["The moments are spins alone, and a site's is that within a sphere whose radius is about 0.4 of its atom's shortest bond.", "A label such as V1 counts that element's sites, in the structure's order.", "In our tests on oxides, the gap in r²SCAN with a U missed measured ones by 0.5 eV on average, and was about as often too wide as too narrow."], "caution": "Some of these results are doubtful; see the notes after them.", "structure": {"cell": {"a": 13.242, "b": 19.169, "c": 9.473, "beta": 127.19}, "sites": [["V", "4a", 0, 0.0796, 0], ["V", "4a", 0.0034, 0.4116, 0.0035], ["V", "4a", 0.4812, 0.2553, 0.9666], ["P", "4a", 0.1287, 0.1958, 0.303], ["P", "4a", 0.1294, 0.1365, 0.8091], ["P", "4a", 0.146, 0.4728, 0.8382], ["P", "4a", 0.2253, 0.3552, 0.7098], ["P", "4a", 0.2529, 0.3135, 0.2546], ["P", "4a", 0.2653, 0.0197, 0.7743], ["P", "4a", 0.348, 0.1369, 0.6541], ["P", "4a", 0.3522, 0.1978, 0.1529], ["P", "4a", 0.3651, 0.4691, 0.6807], ["O", "4a", 0.0179, 0.214, 0.2987], ["O", "4a", 0.0283, 0.1094, 0.818], ["O", "4a", 0.0476, 0.4644, 0.8666], ["O", "4a", 0.0914, 0.1703, 0.6419], ["O", "4a", 0.0987, 0.163, 0.1381], ["O", "4a", 0.1295, 0.4695, 0.2211], ["O", "4a", 0.1288, 0.3086, 0.5641], ["O", "4a", 0.1343, 0.3374, 0.083], ["O", "4a", 0.1534, 0.0183, 0.1232], ["O", "4a", 0.1548, 0.4007, 0.7652], ["O", "4a", 0.22, 0.2609, 0.3525], ["O", "4a", 0.2177, 0.1445, 0.4625], ["O", "4a", 0.2171, 0.1897, 0.9669], ["O", "4a", 0.2282, 0.076, 0.8579], ["O", "4a", 0.2639, 0.4083, 0.6202], ["O", "4a", 0.2824, 0.4761, 0.0251], ["O", "4a", 0.3285, 0.0616, 0.7017], ["O", "4a", 0.3343, 0.2702, 0.2151], ["O", "4a", 0.3403, 0.3667, 0.3878], ["O", "4a", 0.34, 0.324, 0.873], ["O", "4a", 0.3565, 0.1887, 0.7781], ["O", "4a", 0.3678, 0.0209, 0.4307], ["O", "4a", 0.374, 0.1422, 0.278], ["O", "4a", 0.3978, 0.499, 0.8497], ["O", "4a", 0.4524, 0.2095, 0.1293], ["O", "4a", 0.4557, 0.1355, 0.6435], ["O", "4a", 0.4736, 0.4459, 0.6845]], "relaxed_in": "r²SCAN+U (U = 1 eV on V)", "starting_structure": "a measured one from the Crystallography Open Database"}, "values": {"magnetic_order": "ferromagnetic", "kind_of_order_is_decided_in_this_method": false, "net_moment_μB_per_formula_unit": 2.0, "magnetisation_T": 0.15, "site_moments_μB": {"V1": 1.56, "V2": 1.55, "V3": 1.56}, "list_of_orders": [{"order": "parallel spins", "energy_meV_per_magnetic_atom": 0}, {"order": "spins opposed in none of the V1–V2 pairs at 5.29 Å, none of the V3–V3 pairs at 5.33 Å, none of the V1–V3 pairs at 5.56 Å and all of the V1–V1 pairs at 5.63 Å", "energy_meV_per_magnetic_atom": 0.2}, {"order": "spins opposed in none of the V1–V2 pairs at 5.29 Å, all of the V3–V3 pairs at 5.33 Å, all of the V1–V3 pairs at 5.56 Å and none of the V1–V1 pairs at 5.63 Å", "energy_meV_per_magnetic_atom": 0.3}, {"order": "spins opposed in all of the V1–V2 pairs at 5.29 Å, all of the V3–V3 pairs at 5.33 Å, none of the V1–V3 pairs at 5.56 Å and none of the V1–V1 pairs at 5.63 Å", "energy_meV_per_magnetic_atom": 0.6}]}, "ground_state": {"method": "r²SCAN+U", "program": "dft", "energy_above_hull_meV_per_atom": 0}, "notes_on_the_results": {"notes": ["By their coarse meshes of k-points, the list's energies can be several meV off.", "The lowest orders that were compared lie within 1 meV per magnetic atom of each other, so in this method the crystal would order only below about 10 K, if at all, unless other pairs of spins couple more strongly.", "The magnetic order is undecided, since the lowest states are too close to rank with confidence. One of them has opposed spins and no net moment, and the values are for another.", "This is the lowest state found from 30 collinear starts. The list's distances and energies, per V, are from rougher runs with fewer k-points, on the structure relaxed from parallel spins. With the full k-points, and relaxed only where that promised a gain, the best other state of short period (spins opposed in none of the V1–V2 pairs at 5.29 Å, none of V3–V3 at 5.33 Å, half of V1–V3 at 5.56 Å and half of V1–V1 at 5.63 Å) lies 0.5 meV per V higher. An order that turns over less often, as with two layers up and two down, lies closer to parallel spins, at +0.2 meV per V with the full k-points, but isn't counted as the best other state. At least one more order whose period is longer than the shortest in its direction lies closer too, and isn't counted either. In the rougher runs, an opposed order at +1.4 meV per V has a gap in r²SCAN+U that is 0.18 eV wider than parallel spins'. The list leaves out further states, from +0.3 up.", "The electrons with a U may settle in several states, and this is the lowest that a search found in this cell."]}}